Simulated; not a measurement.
{"formula": "Mn(H2PO2)2", "space_group": "R-3", "property": "effective masses", "method": {"name": "r²SCAN without spin–orbit coupling or phonons, as the bare bands' conductivity masses, averaged over each edge's carriers at 300 K", "program": "The DFT code and BoltzTraP2 26.3.1"}, "notes": ["A carrier's mass is the harmonic mean over directions.", "The distance to the next band is the least at one k-point, among the states within 0.1 eV of the edge.", "The moments are held in their order, which a real crystal may have lost at 300 K. Another order, even of nearly the same energy, can halve or double a heavy mass.", "Values are capped at 50 mₑ. A heavier mass is only rough, and the interpolation's noise can make it far too light.", "The remaining notes are on the crystal's structure and ground state.", "r²SCAN can choose the wrong magnetic order, or give one to a crystal that really has none."], "caution": "Some of these results are doubtful; see the notes after them.", "structure": {"cell": {"a": 20.627, "c": 8.046}, "sites": [["Mn", "18f", 0.0273, 0.2947, 0.3104], ["H", "18f", 0.04, 0.5003, 0.3526], ["H", "18f", 0.0351, 0.2024, 0.8772], ["H", "18f", 0.0701, 0.8869, 0.613], ["H", "18f", 0.0883, 0.8483, 0.1239], ["P", "18f", 0.0228, 0.7866, 0.0605], ["P", "18f", 0.0772, 0.5498, 0.2196], ["O", "18f", 0.0147, 0.7157, 0.1393], ["O", "18f", 0.023, 0.79, 0.8737], ["O", "18f", 0.0412, 0.5982, 0.194], ["O", "18f", 0.0798, 0.5072, 0.0707]], "relaxed_in": "r²SCAN", "starting_structure": "a calculated one from the Materials Project"}, "values": {"electron_mass_mₑ": 4.0, "electron_masses_by_direction_mₑ": {"in the ab plane": 3.8, "along c": 4.6}, "electron_density_of_states_mass_mₑ": 3.5, "effective_density_of_conduction_states_at_300_K_per_cm3": 1.7e+20, "distance_to_the_next_conduction_band_of_its_spin_eV": 0.01, "hole_mass_mₑ": "over 50", "hole_masses_by_direction_mₑ": {"in the ab plane": "over 50", "along c": 36}, "hole_density_of_states_mass_mₑ": 18, "effective_density_of_valence_states_at_300_K_per_cm3": 2e+21, "distance_to_the_next_valence_band_of_its_spin_eV": 0.0}, "ground_state": {"method": "r²SCAN", "program": "dft", "energy_above_hull_meV_per_atom": 43, "magnetic_order": "antiferromagnetic"}, "notes_on_the_results": {"notes": ["Holes: 150 mₑ in the ab plane and 36.4 along c, with a harmonic mean of 74. Their density-of-states mass, with all bands and valleys, is 18.2 mₑ. At the edge's own wavevector, the next band of its spin lies 0.03 eV lower. Among the states within 0.1 eV of the edge, that vertical distance falls to zero.", "The magnetic cell is twice as large as the crystal's primitive cell. That folds the bands, so the next band can be the same one, brought from another wavevector.", "The remaining notes are on the crystal's structure and ground state.", "Without a U, the gap in r²SCAN of a compound with moments on an open d shell can be several times too narrow."], "on_the_method": {"known_error": "We have no test on magnets or on bands as narrow as its electrons' and holes', whose masses depend strongly on the functional, and whose real carriers often hop as small polarons."}}, "run_times": {"this_property": ["r²SCAN single point with band energies, 8 runs (132 atoms, 3×3×3 k-mesh, spin-polarised): from 36 s (bands at 1 k-point) to 12 min (bands at 160 k-points) on 16 vCPUs (AMD EPYC), summing to 54 min.", "BoltzTraP2, band interpolation and Boltzmann transport (132 atoms, 56 bands, 72 irreducible k-points): 5 s on 4 vCPUs (Intel Xeon).", "Together these used 14 vCPU-hours."]}}